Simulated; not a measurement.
{"formula": "Na2DyBiSe4", "space_group": "P2/m", "property": "relaxed structure and formation energy", "method": {"name": "r²SCAN+rVV10", "program": "Our DFT code, and our DFT code for spin–orbit coupling"}, "notes": ["A learned potential took the relaxation's first steps, and DFT finished it. No distortion of lower symmetry was looked for, except any that an order of spins or orbitals brings, so the crystal may be unstable against one.", "The values with spin–orbit coupling rest on a further run, with no atom moved. All the others leave it out. In our tests on four compounds of Pb, formation energies lay 0.12 eV per atom below measured enthalpies on average without the coupling, and 0.03 below with it.", "The hull is built from a list of measured and predicted phases of these elements, in the same method. Most of those were relaxed by a learned potential and then loosely by DFT, which in a few left the potential's cell as it was.", "A label such as Na1 counts that element's sites, in the structure's order.", "Our list of phases has no other structure of this formula, so none was compared.", "Dy is calculated as trivalent, with its 4f electrons held in the core, so their moment and levels are left out. Its PAW file is pslibrary's, regenerated with an added f projector that was set by agreement with VASP.", "Without spin–orbit coupling, the gap in r²SCAN+rVV10 of a compound of Pb, Bi or Po can be far wider than the real one, as it is in PbTe and Bi₂Te₃.", "With spin–orbit coupling a gap in r²SCAN+rVV10 is usually too narrow, so it needn't be nearer the real one than the gap without."], "values": {"formation_energy_eV_per_atom": -1.421, "energy_above_hull_meV_per_atom": 4, "band_gap_eV": 2.05, "gap_is_direct": false, "least_direct_gap_eV": 2.2, "density_g_per_cm3": 5.91, "volume_Å3_per_atom": 25.74, "magnetic_order_without_4f_moments": "none", "formation_energy_with_spin_orbit_eV_per_atom": -1.381, "band_gap_with_spin_orbit_eV": 1.58, "least_direct_gap_with_spin_orbit_eV": 1.7, "dimensions_of_bonding": 3, "is_polar": false, "nearest_neighbours_Å": {"Dy–Se": 2.87, "Bi–Se": 2.93, "Na–Se": 2.98}, "neighbours": {"Na1": "6 Se (4 at 2.98 and 2 at 2.99 Å) [NaSe₆ octahedron, angles 86 to 94°]", "Na2": "6 Se (4 at 3.03 and 2 at 3.04 Å) [NaSe₆ octahedron, angles 86 to 94°]", "Dy": "6 Se at 2.87 Å [DySe₆ octahedron]", "Bi": "6 Se at 2.93 Å [BiSe₆ octahedron]", "Se1": "2 Dy at 2.87 Å, 1 Bi at 2.93 Å and 3 Na (1 at 2.99 and 2 at 3.03 Å)", "Se2": "1 Dy at 2.87 Å, 2 Bi at 2.93 Å and 3 Na (2 at 2.98 and 1 at 3.04 Å)"}, "lowest_mixture_of_other_formulas": [{"formula": "NaBiSe2", "space_group": "R-3m", "share_of_atoms": 0.5, "formation_energy_eV_per_atom": -0.859, "structure_is_from": "the Materials Project"}, {"formula": "NaDySe2", "space_group": "R-3m", "share_of_atoms": 0.5, "formation_energy_eV_per_atom": -1.991, "structure_is_from": "the Materials Project"}], "energy_above_that_mixture_meV_per_atom": 4}, "structure": {"cell": {"a": 7.207, "b": 4.139, "c": 7.302, "beta": 109.07}, "sites": [["Na", "1a", 0, 0, 0], ["Na", "1e", 0.5, 0.5, 0], ["Dy", "1f", 0, 0.5, 0.5], ["Bi", "1g", 0.5, 0, 0.5], ["Se", "2m", 0.2389, 0, 0.7341], ["Se", "2n", 0.2468, 0.5, 0.2607]], "relaxed_in": "r²SCAN+rVV10", "before_relaxation": {"source": "a calculated one from the Alexandria database", "space_group": "P2/m", "cell": {"a": 7.287, "b": 4.19, "c": 7.448, "beta": 108.95}, "sites": [["Na", "1a", 0, 0, 0], ["Na", "1e", 0.5, 0.5, 0], ["Dy", "1f", 0, 0.5, 0.5], ["Bi", "1g", 0.5, 0, 0.5], ["Se", "2m", 0.2377, 0, 0.7302], ["Se", "2n", 0.2479, 0.5, 0.2644]]}}, "notes_on_the_results": {"notes": ["Through its 6 Se, Na1 shares edges with 6 Na, 4 Dy and 2 Bi, and corners with 6 Bi. Through its 6 Se, Na2 shares edges with 6 Na, 2 Dy and 4 Bi, and corners with 6 Dy. Through its 6 Se, Dy shares edges with 6 Na, 2 Dy and 4 Bi, and corners with 6 Na. Through its 6 Se, Bi shares edges with 6 Na, 4 Dy and 2 Bi, and corners with 6 Na.", "The formation energy is relative to bcc Na, hcp Dy (with weak ferromagnetic 5d moments in r²SCAN+rVV10; another order or stacking of that metal may lie slightly lower), rhombohedral Bi and trigonal Se.", "Formation energies here have false steps from one lanthanide to the next. The energy above the hull mostly cancels these steps. These calculations overstate the lanthanides' contraction. In our r²SCAN tests against measured cells, insulators' volumes were typically 2% too large with Pr or Nd and 1 to 2% too small with Dy to Tm, against 0.5% too large with Y, La or Lu.", "No moments survive from a start with parallel spins.", "The band gap is indirect, from the zone-boundary point k = (0, 0.5, 0) to the zone-boundary point k = (0, 0, 0.5). The least direct gap lies at the zone-boundary point k = (0.5, 0, 0). Here k is in the reciprocal axes of the conventional cell.", "The earlier builds can't add it with PAW files that hold 4f electrons in the core. The two runs' gaps are 1.58 eV with the coupling and 2.05 eV without it, and the gap that is given adds that change to the ground state's own."], "on_the_method": {"known_error": "On compounds with a large volume per atom in our tests, it missed measured formation enthalpies by 0.06 eV per atom and volumes by 1.7% on average. Its competing phases and elements may have used any of our builds. Put on one zero, their energies agreed within 0.13 meV per atom in nine of ten, but about one magnetic run in fifty ended in another state."}}, "run_times": {"relaxation_and_ground_state": ["The learned potential PET-OMat, first guess at the structure, which DFT may not use (8 atoms): 10 s on 4 vCPUs (AMD EPYC).", "Our DFT code, r²SCAN+rVV10 single point, 2 runs (8 atoms): 15 s (50 k-points, spin-polarised) and 29 s (200 k-points) on 4 vCPUs (Intel Xeon).", "Our DFT code, r²SCAN+rVV10 relaxation (8 atoms, 50 k-points, 5 steps): 20 s on 4 vCPUs (Intel Xeon).", "Our DFT code, r²SCAN+rVV10 single point with band energies (8 atoms, 48 k-points, bands at 115 k-points): 8 s on 16 vCPUs (Intel Xeon).", "Our DFT code, r²SCAN+rVV10 single point with band energies (8 atoms, 48 k-points, bands at 37 k-points): 22 s on 4 vCPUs (Intel Xeon).", "Our DFT code, r²SCAN+rVV10 single point with band energies (8 atoms, 32 k-points, bands at 13 k-points): 11 s on 4 vCPUs (Intel Xeon).", "Our DFT code, r²SCAN+rVV10+SOC single point with band energies (8 atoms, 32 k-points, bands at 13 k-points, with a search for the band edges over many further k-points): 2.4 min on 4 vCPUs (Intel Xeon).", "Together these used 19 vCPU-minutes."]}}